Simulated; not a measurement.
{"formula": "LaMnSe3", "space_group": "P2_1/c", "property": "refractive index and optical absorption", "method": {"name": "r²SCAN+rVV10 by independent particles, moved to HSE06's gap, without excitons, local fields, phonons or spin–orbit coupling", "program": "dft", "known_error": "We have no test on magnets, and in our tests on 54 other crystals with direct gaps over 1.2 eV, it missed the refractive index measured below the gap by 3% on average."}, "notes": ["HSE06 can hold up moments and open a false gap in a compound that is really a metal, as many with one d electron or a mixed valence are.", "The onsets share the error of HSE06's gap. In our tests on 44 magnetic insulators of 3d metals, HSE06 missed the measured gap, mostly an edge of absorption, by 0.7 eV on average, and was usually too wide.", "The remaining notes are on the crystal's structure and ground state.", "r²SCAN+rVV10 can choose the wrong magnetic order, or give one to a crystal that really has none."], "caution": "Some of these results are doubtful; see the notes after them.", "structure": {"cell": {"a": 9.034, "b": 7.544, "c": 8.783, "beta": 117.65}, "sites": [["La", "4e", 0.1309, 0.217, 0.0613], ["Mn", "4e", 0.3093, 0.6193, 0.9212], ["Se", "4e", 0.0156, 0.5119, 0.7898], ["Se", "4e", 0.25, 0.6733, 0.6102], ["Se", "4e", 0.394, 0.2044, 0.447]], "relaxed_in": "r²SCAN+rVV10", "starting_structure": "a calculated one from the Alexandria database"}, "values": {"refractive_index_at_long_wavelengths": 4.18, "electronic_permittivity": 17.5, "refractive_index_at_589_nm": 2.79, "refractive_index_at_589_nm_by_polarisation": {"at 14° from c": 2.52, "along b": 2.62, "at 14° from a": 3.21}, "birefringence_at_long_wavelengths": 1.607, "birefringence_at_589_nm": 0.69, "abbe_number": null, "onset_of_direct_absorption_at_1_per_μm_eV": 0.45, "onset_above_band_gap_eV": 0.04, "onset_of_direct_absorption_at_10_per_μm_eV": 0.49, "direct_absorption_at_589_nm_per_μm": 15, "efficiency_of_an_ideal_solar_cell_0.5_μm_thick_by_direct_absorption_percent": 10.1}, "ground_state": {"method": "r²SCAN+rVV10", "program": "dft", "energy_above_hull_meV_per_atom": 105, "magnetic_order": "antiferromagnetic"}, "notes_on_the_results": {"notes": ["Every transition is moved up by 0.24 eV, which makes the least direct gap 0.45 eV, as in HSE06. The band gap in HSE06 is 0.41 eV, and without phonons nothing is absorbed between the two.", "The transition across r²SCAN+rVV10's least direct gap is weak: its Kane energy 2|p|²/m is 0.48 eV, as a mean over polarisations. The first transition at that point whose mean Kane energy is 1 eV or more lies 2.16 eV higher. But absorption is strong just above that gap, so the transition across the least direct gap doesn't describe the edge.", "The polarisations' onsets lie close together: their spread, from where one reaches 1 per μm to where all do, is 0.05 eV.", "Up to 7 eV, the mean ε₂, smoothed by 0.1 eV, has peaks of 17 at 0.6 eV, 5.6 at 1.7 eV and 7.8 at 6.0 eV.", "Light of 589 nm lies above the direct gap, so the index there is the real part of a complex one, which we haven't tested and which can change fast with the wavelength. The mean index rises by 0.5653 from 656 to 486 nm, for an Abbe number of 3.2, which doesn't count, since the crystal absorbs at or near those wavelengths.", "Sunlight (AM1.5G) offers 66.9 mA/cm² above the band gap of 0.41 eV, of which a film 500 nm thick on a mirror, with no reflection at its front, absorbs 66.8. With only the radiative loss of a perfect absorber with that gap, a film's efficiency would be 10.1%. That is as uncertain as the absorption near the edge.", "The shift exceeds the gap that it corrects, so the strength of the absorption near the edge is uncertain. Where that absorption is strong, the index is uncertain too, even at long wavelengths. In a magnet one shift for all transitions is crude, and those within an ion's own shell, which colour many such crystals, are missing. r²SCAN+rVV10 misplaces the f levels of La, so the transitions from or to them are unreliable.", "The remaining notes are on the crystal's structure and ground state.", "Another structure of this formula, one built by analogy with a form of LaCrSe₃, in space group Pnma, lies 73 meV per atom below the crystal.", "Calculated moments can open a gap as narrow as this crystal's in one that is really a metal, as r²SCAN's do in TaSe₂, though a real gap may also be wider."]}, "run_times": {"this_property": ["HSE06 single point with band energies, 5 runs (40 atoms, 4 k-points, spin-polarised): from 3.2 min (bands at 10 k-points) to 7.5 min (bands at 16 k-points) on 32 vCPUs, summing to 23 min.", "PBEsol+U single point, 2 runs (40 atoms, 4 k-points, spin-polarised): 15 to 38 s each on 4 vCPUs.", "PBEsol+U search for the lowest filling of the orbitals (40 atoms, 4 k-points, spin-polarised, light settings): 3.7 min on 4 vCPUs (Intel Xeon).", "r²SCAN+rVV10 single point with independent-particle optics (40 atoms, 96 k-points, 622 bands, k·p interpolation between the k-points, spin-polarised): 9.1 min on 16 vCPUs (AMD EPYC).", "r²SCAN+rVV10 single point with independent-particle optics (40 atoms, 96 k-points, 1 k-point for the optics, 186 empty bands, spin-polarised): 28 min on 16 vCPUs (Intel Xeon).", "Together these used 22 vCPU-hours."]}}